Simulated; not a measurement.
{"formula": "C10H16CoO10", "space_group": "P-1", "property": "refractive index and optical absorption", "method": {"name": "r²SCAN+U+rVV10 by independent particles, moved to HSE06's gap, without excitons, local fields, phonons or spin–orbit coupling", "program": "dft", "known_error": "We have no test on magnets, and in our tests on 54 other crystals with direct gaps over 1.2 eV, it missed the refractive index measured below the gap by 3% on average."}, "notes": ["In a magnet one shift for all transitions is crude, and those within an ion's own shell, which colour many such crystals, are missing. Local fields would lower the index and the absorption most for light polarised perpendicular to its chains.", "The onsets share the error of HSE06's gap. In our tests on 44 magnetic insulators of 3d metals, HSE06 missed the measured gap, mostly an edge of absorption, by 0.7 eV on average, and was usually too wide.", "Coordinates of k are in the reciprocal axes of the conventional cell.", "The remaining notes are on the crystal's structure and ground state.", "In our tests on oxides, the gap in r²SCAN with a U missed measured ones by 0.5 eV on average, and was about as often too wide as too narrow.", "r²SCAN+U+rVV10 can choose the wrong magnetic order, or give one to a crystal that really has none."], "caution": "The crystal's structure or ground state is in some doubt; see the notes after the results.", "values": {"refractive_index_at_long_wavelengths": 1.68, "electronic_permittivity": 2.82, "refractive_index_at_589_nm": 1.71, "refractive_index_at_589_nm_by_polarisation": {"at 49° from a": 1.51, "at 37° from c": 1.78, "at 42° from a": 1.81}, "birefringence_at_long_wavelengths": 0.278, "birefringence_at_589_nm": 0.304, "abbe_number": 31, "onset_of_direct_absorption_at_1_per_μm_eV": 4.35, "onset_above_band_gap_eV": 0.22, "onset_of_direct_absorption_at_10_per_μm_eV": 4.5, "direct_absorption_at_589_nm_per_μm": 0, "efficiency_of_an_ideal_solar_cell_0.5_μm_thick_by_direct_absorption_percent": 0.0}, "structure": {"cell": {"a": 4.816, "b": 5.573, "c": 11.721, "alpha": 93.82, "beta": 93.57, "gamma": 95.48}, "sites": [["Co", "1a", 0, 0, 0], ["H", "2i", 0.0329, 0.7011, 0.6459], ["H", "2i", 0.1594, 0.6915, 0.842], ["H", "2i", 0.2137, 0.366, 0.9232], ["H", "2i", 0.2794, 0.7268, 0.3897], ["H", "2i", 0.3344, 0.3673, 0.5108], ["H", "2i", 0.3951, 0.916, 0.849], ["H", "2i", 0.4528, 0.2943, 0.0132], ["H", "2i", 0.4963, 0.5691, 0.2988], ["C", "2i", 0.018, 0.8324, 0.5819], ["C", "2i", 0.1903, 0.2054, 0.5066], ["C", "2i", 0.1875, 0.7521, 0.2109], ["C", "2i", 0.2096, 0.0376, 0.5893], ["C", "2i", 0.3945, 0.7362, 0.3122], ["O", "2i", 0.0301, 0.3926, 0.7954], ["O", "2i", 0.2628, 0.8206, 0.8926], ["O", "2i", 0.2489, 0.9081, 0.1408], ["O", "2i", 0.2556, 0.3192, 1.0019], ["O", "2i", 0.4059, 0.0589, 0.6792]], "relaxed_in": "r²SCAN+U+rVV10 (U = 2.3 eV on Co)", "starting_structure": "a measured one from the Crystallography Open Database"}, "ground_state": {"method": "r²SCAN+U+rVV10", "program": "dft", "energy_above_hull_meV_per_atom": 147, "magnetic_order": "ferromagnetic", "kind_of_order_is_decided_in_this_method": false}, "notes_on_the_results": {"notes": ["Every transition is moved up by 0.96 eV, which makes the least direct gap 4.13 eV, as in HSE06. That is also its band gap.", "The transition across r²SCAN+U+rVV10's least direct gap, at the zone-boundary point k = (0.5, 0, −0.5), is weak: its Kane energy 2|p|²/m is 0.06 eV, as a mean over polarisations. The first transition at that point whose mean Kane energy is 1 eV or more lies 0.25 eV higher.", "Some polarisation reaches 1 per μm at 4.34 eV, and at 5.57 eV all of them do, a spread of 1.23 eV. The first polarisation lies at 42° from b and the last at 36° from a, 55° apart. In between, the strongest absorption falls back to 1.1 per μm, at 5.20 eV.", "Up to 11 eV, the mean ε₂, smoothed, has 6 peaks, of which the lowest in energy and the most prominent are 1.1 at 4.6 eV, 2.6 at 6.2 eV, 2.2 at 7.9 eV and 1.2 at 9.3 eV.", "The remaining notes are on the crystal's structure and ground state.", "Its volume ends 6% smaller than in the measured structure from which it began. The calculation leaves out thermal and zero-point expansion.", "The lowest calculated mixture of competing phases rests on the fitted energy of Co, with which that metal's compounds are usually off by 0.1 eV for each of its atoms, and seldom by over 0.3. Alloys and other metal-rich compounds of Co are left out in r²SCAN+U+rVV10, and one of them might lower the mixture.", "The magnetic order is undecided, since the lowest states are too close to rank with confidence."]}, "run_times": {"this_property": ["HSE06 single point with band energies (37 atoms, 18 k-points, bands at 6 k-points, spin-polarised): 66 s on 16 vCPUs (AMD EPYC).", "r²SCAN+U+rVV10 single point with independent-particle optics, 2 runs (37 atoms, 144 k-points, spin-polarised): 2.9 min (1 k-point for the optics, 55 empty bands) and 25 min (87 empty bands) on 16 vCPUs (AMD EPYC).", "Together these used 7.7 vCPU-hours."]}}